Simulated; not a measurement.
{"formula": "Na2PuSn3Se6", "space_group": "C2/m", "property": "relaxed structure and formation energy", "method": {"name": "r²SCAN+rVV10", "program": "dft", "known_error": "On compounds of Pa to Cm in our tests, with or without rVV10, it missed over 50 measured formation enthalpies by 0.07 to 0.08 eV per atom and 147 volumes by 2.2% on average."}, "notes": ["A learned potential took the relaxation's first steps, and DFT finished it. No distortion of lower symmetry was looked for, except any that an order of spins or orbitals brings, so the crystal may be unstable against one.", "The values with spin–orbit coupling rest on a further run, with no atom moved and the spins started along c. All the others leave it out. With Pa to Cm we haven't tested the coupling's effect on the formation energy against measurement, and it can differ much between functionals and between programs.", "The hull is built from a list of measured and predicted phases of these elements, in the same method. Most of those were relaxed by a learned potential and then loosely by DFT, which in a few left the potential's cell as it was.", "In our tests the cohesive energies of Th to Cm missed by up to 1 eV per atom.", "The density takes Pu's mass number as 244.", "A label such as Sn1 counts that element's sites, in the structure's order.", "The formation energy is relative to bcc Na, distorted δ-Pu (not its usual form, antiferromagnetic in r²SCAN+rVV10, unlike the real metal), grey Sn and trigonal Se.", "Our list of phases has no other structure of this formula, so none was compared.", "A partly filled 5f shell has several states in r²SCAN, and a calculation can end in one that is up to 0.1 eV per atom above the lowest, with another gap and another ranking of the magnetic orders.", "The moments on plutonium are the spins alone, without the orbital moment, which opposes the spin and is usually as large or larger. The real moments on plutonium, and their order, may be quite different, or they may vanish. With five 5f electrons plutonium's real moment is about 1 μB at most, and with six it is zero, so a larger spin here doesn't mean a larger real moment.", "Plutonium has no stable isotope, so this crystal is radioactive.", "Its band edges weren't searched for again with spin–orbit coupling, so its gap with that may be too wide. Its two gaps alone don't show whether spin–orbit coupling has inverted the bands.", "r²SCAN+rVV10 can choose the wrong magnetic order, or give one to a crystal that really has none."], "values": {"formation_energy_eV_per_atom": -0.979, "energy_above_hull_meV_per_atom": 46, "cohesive_energy_eV_per_atom": 3.69, "band_gap_eV": 0.15, "gap_is_direct": false, "least_direct_gap_eV": 0.26, "density_g_per_cm3": 5.87, "volume_Å3_per_atom": 26.39, "magnetic_order": "antiferromagnetic", "kind_of_order_is_decided_in_this_method": true, "net_moment_μB_per_formula_unit": 0.0, "formation_energy_with_spin_orbit_eV_per_atom": -0.973, "band_gap_with_spin_orbit_eV": 0.06, "dimensions_of_bonding": 3, "is_polar": false, "nearest_neighbours_Å": {"Pu–Se": 2.83, "Sn–Se": 2.89, "Na–Se": 2.97}, "neighbours": {"Na": "6 Se (2 at 2.97, 2 at 3.00 and 2 at 3.06 Å) [NaSe₆ octahedron, angles 86 to 93°]", "Pu": "6 Se (4 at 2.83 and 2 at 2.90 Å) [PuSe₆ octahedron]", "Sn1": "6 Se (4 at 2.96 and 2 at 3.04 Å) [SnSe₆ octahedron, angles 82 to 98°]", "Sn2": "6 Se (2 at 2.89, 2 at 2.98 and 2 at 3.16 Å) [SnSe₆ octahedron, angles 86 to 93°]", "Se1": "3 Sn (2 at 2.89 and 1 at 3.04 Å), 1 Pu at 2.90 Å and 2 Na at 3.06 Å", "Se2": "1 Pu at 2.83 Å, 3 Sn (1 at 2.96, 1 at 2.98 and 1 at 3.16 Å) and 2 Na at 2.97 and 3.00 Å"}, "lowest_mixture_of_other_formulas": [{"formula": "SnSe", "space_group": "Pnma", "share_of_atoms": 0.417, "formation_energy_eV_per_atom": -0.478, "structure_is_from": "the Materials Project"}, {"formula": "NaPuSe2", "space_group": "R-3m", "share_of_atoms": 0.333, "formation_energy_eV_per_atom": -1.763, "structure_is_by_analogy": true}, {"formula": "Na2SnSe3", "space_group": "C2/c", "share_of_atoms": 0.25, "formation_energy_eV_per_atom": -0.949, "structure_is_by_analogy": true}], "energy_above_that_mixture_meV_per_atom": 46}, "structure": {"cell": {"a": 7.277, "b": 12.475, "c": 7.359, "beta": 108.55}, "sites": [["Na", "4g", 0, 0.3318, 0], ["Pu", "2a", 0, 0, 0], ["Sn", "2d", 0, 0.5, 0.5], ["Sn", "4h", 0, 0.1635, 0.5], ["Se", "4i", 0.2332, 0, 0.7451], ["Se", "8j", 0.24, 0.1561, 0.2395]], "relaxed_in": "r²SCAN+rVV10", "before_relaxation": {"source": "a calculated one from the Alexandria database", "space_group": "C2/m", "cell": {"a": 7.347, "b": 12.663, "c": 7.439, "beta": 108.73}, "sites": [["Na", "4g", 0, 0.3317, 0], ["Pu", "2a", 0, 0, 0], ["Sn", "2d", 0, 0.5, 0.5], ["Sn", "4h", 0, 0.1628, 0.5], ["Se", "4i", 0.2297, 0, 0.7447], ["Se", "8j", 0.2372, 0.1546, 0.2399]]}}, "notes_on_the_results": {"notes": ["Through its 6 Se, Na shares edges with 3 Na, 3 Pu and 6 Sn, and corners with 6 Sn. Through its 6 Se, Pu shares edges with 6 Na and 6 Sn, and corners with 6 Sn. Through its 6 Se, each Sn shares edges with 4 Na, 2 Pu and 6 Sn, and corners with 4 Na and 2 Pu.", "Its gap is called direct or indirect in the zone of the magnetic cell, which is twice as large as the crystal's primitive cell and folds its bands. r²SCAN puts the filled 5f levels of plutonium too high and the empty ones too low, so the real gap may be much wider than r²SCAN's."]}, "run_times": {"relaxation_and_ground_state": ["The learned potential PET-OMat, first guess at the structure, which DFT may not use (12 atoms): 6 s on 4 vCPUs (AMD EPYC).", "r²SCAN+rVV10 single point (12 atoms, 30 k-points, spin-polarised): 2.1 min on 4 vCPUs (Intel Xeon).", "r²SCAN+rVV10 single point, 12 runs (spin-polarised): from 41 s (24 atoms, 72 k-points, light settings) to 3.3 min (24 atoms, 64 k-points, light settings) on 16 vCPUs, summing to 20 min.", "r²SCAN+rVV10 relaxation (12 atoms, 5×5×5 k-mesh, spin-polarised, 5 steps): 4.4 min on 16 vCPUs (Intel Xeon).", "r²SCAN+rVV10 single point with band energies, 3 runs (24 atoms, spin-polarised): from 2.3 min (60 k-points, bands at 23 k-points) to 3.2 min (60 k-points, bands at 73 k-points) on 16 vCPUs (Intel Xeon), summing to 7.8 min.", "r²SCAN+rVV10+SOC single point with band energies (24 atoms, 24 k-points, bands at 12 k-points): 21 min on 16 vCPUs (Intel Xeon).", "Together these used 14 vCPU-hours."]}}